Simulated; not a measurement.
{"formula": "Lu3TlN", "space_group": "Pm-3m", "property": "Bader charges", "method": {"name": "r²SCAN, with Bader's analysis of the density", "program": "our DFT code", "known_error": "In our tests on over 100 crystals, our DFT code's and VASP's mean charges of an element differed by 0.01 e in the median, and by about 0.3 e at most, in perchlorates, where our DFT code's match a calculation with all the electrons."}, "notes": ["A Bader charge is not an oxidation state: in a salt it's usually smaller, and in an alloy it also counts how the atoms share the space.", "Our own script averages the atoms' charges, and gives any maximum of the density on a bond between two like atoms of a non-metal or metalloid to those atoms.", "Electrons between the atoms, as in an electride, count as an atom's unless the density has a maximum there.", "The values leave out spin–orbit coupling."], "values": {"mean_charges_e": {"Lu": 1.46, "Tl": -2.32, "N": -2.07}, "mean_basin_volumes_Å3": {"Lu": 16.0, "Tl": 38.5, "N": 14.3}}, "structure": {"cell": {"a": 4.655}, "sites": [["Lu", "3c", 0, 0.5, 0.5], ["Tl", "1a", 0, 0, 0], ["N", "1b", 0.5, 0.5, 0.5]], "relaxed_in": "r²SCAN", "starting_structure": "a calculated one, made by putting other elements into a structure from the Materials Project or the Crystallography Open Database and relaxing it with the learned potential PET-OMat"}, "ground_state": {"method": "r²SCAN", "program": "our DFT code", "energy_above_hull_meV_per_atom": 0, "magnetic_order": "none"}, "run_times": {"this_property": ["Our DFT code, r²SCAN single point with Bader charges (5 atoms, 864 k-points): 10 s on 4 vCPUs (Intel Xeon)."]}}